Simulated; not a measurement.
{"formula": "C13H11N3O3", "space_group": "Pc", "property": "band gap", "method": {"name": "HSE06, without phonons or spin–orbit coupling, but for the values that name the coupling", "program": "dft", "known_error": ""}, "notes": ["Coordinates of k are in the reciprocal axes of the conventional cell."], "structure": {"cell": {"a": 5.001, "b": 9.683, "c": 11.512, "beta": 90.5}, "sites": [["C", "2a", 0, 0.0014, 0], ["C", "2a", 0.0267, 0.4489, 0.5053], ["C", "2a", 0.0557, 0.4796, 0.1125], ["C", "2a", 0.0919, 0.1801, 0.8569], ["C", "2a", 0.1941, 0.0553, 0.0718], ["C", "2a", 0.1956, 0.3385, 0.4805], ["C", "2a", 0.2613, 0.4797, 0.689], ["C", "2a", 0.2902, 0.2323, 0.9272], ["C", "2a", 0.3448, 0.1709, 0.0359], ["C", "2a", 0.3965, 0.3009, 0.558], ["C", "2a", 0.4322, 0.3723, 0.6621], ["C", "2a", 0.8817, 0.3678, 0.1443], ["C", "2a", 0.9483, 0.0637, 0.8924], ["H", "2a", 0.049, 0.2272, 0.7736], ["H", "2a", 0.1668, 0.282, 0.4001], ["H", "2a", 0.2391, 0.0073, 0.1547], ["H", "2a", 0.285, 0.4647, 0.2704], ["H", "2a", 0.4015, 0.3218, 0.8998], ["H", "2a", 0.5262, 0.2155, 0.5361], ["H", "2a", 0.5926, 0.3432, 0.7209], ["H", "2a", 0.569, 0.176, 0.1878], ["H", "2a", 0.7385, 0.4374, 0.9607], ["H", "2a", 0.9066, 0.3217, 0.2304], ["H", "2a", 0.8876, 0.0884, 0.5262], ["O", "2a", 0.645, 0.1051, 0.3416], ["O", "2a", 0.694, 0.0699, 0.7257], ["O", "2a", 0.8396, 0.4846, 0.4265], ["N", "2a", 0.538, 0.2209, 0.108], ["N", "2a", 0.6971, 0.325, 0.0735], ["N", "2a", 0.7521, -0.0077, 0.3163]], "relaxed_in": "r²SCAN+rVV10", "starting_structure": "a measured one from the Crystallography Open Database"}, "values": {"band_gap_eV": 2.08, "gap_type": "indirect", "valence_top_at": "Γ", "conduction_bottom_at": "zone-boundary point k = (0.5, 0, 0)", "least_direct_gap_eV": 2.13, "least_direct_gap_at": "zone-boundary point k = (0.5, 0, 0)", "band_gap_with_spin_orbit_eV": 2.08}, "ground_state": {"method": "r²SCAN+rVV10", "program": "dft", "energy_above_hull_meV_per_atom": 341, "band_gap_eV": 1.49, "magnetic_order": "none"}, "notes_on_the_results": {"notes": ["Spin–orbit coupling doesn't change the gap in r²SCAN on this structure, and so is taken not to change HSE06's.", "The remaining notes are on the crystal's structure and ground state.", "Its volume ends 8% smaller than in the measured structure from which it began. The calculation leaves out thermal and zero-point expansion."]}, "run_times": {"this_property": ["HSE06 single point with band energies (60 atoms, 45 k-points, bands at 8 k-points): 40 s on 32 vCPUs (AMD EPYC).", "r²SCAN single point, 2 runs (60 atoms): 10 s (16 k-points) and 32 s (72 k-points) on 16 vCPUs (Intel Xeon).", "r²SCAN single point with band energies, 2 runs (60 atoms, 16 k-points): 13 s (bands at 10 k-points) and 41 s (bands at 55 k-points) on 16 vCPUs (Intel Xeon).", "r²SCAN+SOC single point with band energies (60 atoms, 16 k-points, with a search for the band edges over many further k-points): 2.5 min on 16 vCPUs (Intel Xeon).", "Together these used 86 vCPU-minutes.", "Of these, the runs added for a study of the band edges with spin–orbit coupling (methods run: r²SCAN, r²SCAN+SOC) used 65 vCPU-minutes.", "A calculation may also rest on runs that weren't added for it."]}}